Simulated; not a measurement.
{"formula": "SrVOF5", "space_group": "Pbcm", "property": "dielectric response", "method": {"name": "r²SCAN perturbation theory, at 0 K", "program": "dft"}, "notes": ["The indices and the reflectance, at normal incidence, hold well below the gap and above the vibrations, and the polarisability is by Clausius and Mossotti's relation. A single permittivity is a mean over directions, and the single index and the reflectance follow from the mean electronic permittivity. The principal indices are listed lowest first, and the birefringence is their spread.", "Tensors have x along a and y in the plane of a and b, and a Born tensor is that of the atom at its site's listed position, with a row for each direction of the field. An element's sites are numbered in the structure's order.", "The listed frequencies are harmonic, at Γ and transverse, with each degenerate set given once. Stability away from Γ wasn't calculated.", "The remaining notes are on the crystal's structure and ground state.", "In our tests on thirteen oxides of pentavalent V, the gap in r²SCAN was from 13% narrower than the measured one to 30% wider, and more often wider."], "caution": "Some of these results are doubtful; see the notes after them.", "structure": {"cell": {"a": 4.754, "b": 9.703, "c": 9.34}, "sites": [["Sr", "4c", 0.0039, 0.25, 0], ["V", "4d", 0.3953, 0.5487, 0.25], ["O", "4d", 0.3532, 0.9441, 0.25], ["F", "4d", 0.0515, 0.6883, 0.25], ["F", "8e", 0.1778, 0.0315, 0.6105], ["F", "8e", 0.5132, 0.6694, 0.1108]], "relaxed_in": "r²SCAN", "starting_structure": "a guess, made by putting other elements into another crystal's structure, and relaxing or resizing it with learned potentials"}, "values": {"static_permittivity": null, "electronic_permittivity": 2.56, "ionic_permittivity": null, "refractive_index": 1.6, "principal_refractive_indices": [1.594, 1.598, 1.605], "birefringence": 0.01, "reflectance_below_the_gap": 0.053, "electronic_polarisability_Å3_per_formula_unit": 8.78, "static_permittivity_tensor": null, "electronic_permittivity_tensor": [[2.55, 0, 0], [0, 2.54, 0], [0, 0, 2.57]], "born_charges_e": [{"site": "Sr", "mean": 2.7, "tensor": [[2.53, 0, 0], [0, 2.62, -0.1], [0, -0.08, 2.96]]}, {"site": "V", "mean": 4.08, "tensor": [[3.95, 0.3, 0], [0.18, 4.01, 0], [0, 0, 4.29]]}, {"site": "O", "mean": -0.95, "tensor": [[-1.28, -0.72, 0], [-0.67, -1.08, 0], [0, 0, -0.49]]}, {"site": "F1", "mean": -1.26, "tensor": [[-1.28, 0.36, 0], [0.4, -1.15, 0], [0, 0, -1.34]]}, {"site": "F2", "mean": -1.15, "tensor": [[-1.07, 0.47, -0.6], [0.43, -1.04, 0.51], [-0.59, 0.49, -1.36]]}, {"site": "F3", "mean": -1.13, "tensor": [[-0.89, -0.35, 0.26], [-0.29, -1.16, 0.65], [0.29, 0.65, -1.35]]}], "infrared_active_frequencies_cm-1": [22, 48, 87, 94, 99, 111, 121, 131, 137, 167, 178, 199, 206, 233, 260, 275, 276, 285, 297, 308, 313, 319, 342, 344, 353, 355, 357, 459, 551, 556, 597, 602, 645, 1062, 1082], "permittivity_that_each_adds": null, "other_optical_frequencies_cm-1": [27, 43, 63, 66, 67, 72, 72, 81, 83, 84, 93, 101, 102, 106, 115, 120, 131, 145, 148, 166, 174, 177, 198, 206, 218, 218, 230, 257, 259, 260, 277, 278, 284, 303, 311, 313, 323, 335, 340, 341, 344, 357, 358, 363, 385, 386, 463, 495, 506, 574, 579, 585, 605, 607, 615, 687, 1062, 1073], "highest_polar_longitudinal_frequency_cm-1": 1101}, "ground_state": {"method": "r²SCAN", "program": "dft", "energy_above_hull_meV_per_atom": 0, "magnetic_order": "none"}, "notes_on_the_results": {"notes": ["The static permittivity is too unsure to count as a result. A polar vibration, at 22 cm⁻¹, is too near zero to tell whether the crystal would distort, since for such a vibration a real frequency under 28 cm⁻¹ can't be told from an imaginary one. As calculated, the static permittivity would be 9.73 along a, 8.98 along b and 36.5 along c, with a mean of 18.4. The polar vibrations' mean frequency, weighted by what each adds and taken over inverse squares, is only roughly 28 cm⁻¹.", "The lowest optical vibration's kinetic energy is 57% F, 22% Sr and 19% O, and the highest one's 74% O and 25% V.", "The structure's symmetry forbids piezoelectricity."], "on_the_method": {"known_error": "In our tests against measurements, in r²SCAN, electronic permittivities under 5, in transition metals' compounds, were typically 10% off (4 crystals)."}}, "run_times": {"this_property": ["r²SCAN DFPT Γ-point phonons, permittivity and Born charges with their ground state (32 atoms, 24 k-points, further k-points of its own for the field's response): 98 s on 16 vCPUs (AMD EPYC)."]}}